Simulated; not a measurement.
{"formula": "CuGaCr4S8", "space_group": "F-43m", "property": "electric field gradients and quadrupole couplings", "method": {"name": "r²SCAN", "program": "dft", "known_error": "In our tests on 74 crystals, none a known magnet or with a U, 83 quadrupole couplings lay typically 10% from the measured ones, but small ones can be far off, and in four salts with nearly degenerate d orbitals Fe's Mössbauer splittings were mostly 1.6 to 3 times too large."}, "notes": ["The gradients are for atoms at rest. Vzz is the tensor's principal value of largest size. A coupling is the size of eQVzz/h, for the isotope's tabulated quadrupole moment Q (Stone, IAEA, INDC(NDS)-0833, 2021). A site's number counts its element's sites in the structure's order.", "The gradients are those of the magnetic state, whose order, uneven filling of the orbitals or slight distortion can give a site a gradient or an asymmetry that the structure's symmetry forbids. Where it makes a site's atoms differ, the largest is given. An NQR line leaves out the hyperfine field of that order, which would split it.", "The remaining notes are on the crystal's structure and ground state.", "r²SCAN can choose the wrong magnetic order, or give one to a crystal that really has none."], "caution": "The crystal's structure or ground state is in some doubt; see the notes after the results.", "structure": {"cell": {"a": 9.942}, "sites": [["Cu", "4a", 0, 0, 0], ["Ga", "4c", 0.25, 0.25, 0.25], ["Cr", "16e", 0.6283, 0.6283, 0.6283], ["S", "16e", 0.3831, 0.3831, 0.3831], ["S", "16e", 0.8669, 0.8669, 0.8669]], "relaxed_in": "r²SCAN", "starting_structure": "a calculated one from the Materials Project"}, "values": {"sites": {"Cu": {"Vzz_1e21_V_per_m2": 0.029, "asymmetry": 0.0, "isotope": "63Cu", "quadrupole_coupling_size_MHz": 0.152, "highest_NQR_line_MHz": 0.076}, "Ga": {"Vzz_1e21_V_per_m2": 0.21, "asymmetry": 0.0, "isotope": "69Ga", "quadrupole_coupling_size_MHz": 0.86, "highest_NQR_line_MHz": 0.43}, "Cr": {"Vzz_1e21_V_per_m2": -0.46, "asymmetry": 0.3, "isotope": "53Cr", "quadrupole_coupling_size_MHz": 1.66, "highest_NQR_line_MHz": 0.843}, "S1": {"Vzz_1e21_V_per_m2": 8.13, "asymmetry": 0.01, "Vzz_axis": "along ⟨111⟩ (towards a neighbouring Ga)", "isotope": "33S", "quadrupole_coupling_size_MHz": 13.6, "highest_NQR_line_MHz": 6.82}, "S2": {"Vzz_1e21_V_per_m2": 1.14, "asymmetry": 0.09, "Vzz_axis": "along ⟨111⟩ (towards a neighbouring Cu)", "isotope": "33S", "quadrupole_coupling_size_MHz": 1.92, "highest_NQR_line_MHz": 0.961}}}, "ground_state": {"method": "r²SCAN", "program": "dft", "energy_above_hull_meV_per_atom": 0, "magnetic_order": "antiferromagnetic"}, "notes_on_the_results": {"notes": ["By Löwdin's projections, S1's p orbital along the axis of Vzz holds 1.43 electrons, and the two across it 1.64 each on average; S2's p orbital along the axis of Vzz holds 1.60 electrons, and the two across it 1.57 each on average. These counts move charge from anions to cations, so they compare only between sites with like neighbours, and to about 0.03 electron. In our tests such counts followed large changes of a gradient, but not always those of about 10%.", "The remaining notes are on the crystal's structure and ground state.", "Without a U, the gap in r²SCAN of a compound with moments on an open d shell can be several times too narrow."]}, "run_times": {"this_property": ["r²SCAN single point with electric field gradients (28 atoms, 108 k-points, spin-polarised): 56 s on 16 vCPUs (AMD EPYC).", "r²SCAN single point (28 atoms, 108 k-points, spin-polarised): 71 s on 16 vCPUs (AMD EPYC).", "Together these used 34 vCPU-minutes."]}}